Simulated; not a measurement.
{"formula": "Ag3Sc(PO4)2", "space_group": "C2/m", "property": "effective masses", "method": {"name": "r²SCAN without spin–orbit coupling or phonons, as the bare bands' conductivity masses, averaged over each edge's carriers at 300 K", "program": "The DFT code and BoltzTraP2 26.3.1", "known_error": "We have no test on bands as narrow as its holes', whose masses depend strongly on the functional, and whose real carriers often hop as small polarons, while in our tests the electrons' masses of 12 semiconductors were 8% off HSE06's."}, "notes": ["A carrier's mass is the harmonic mean over directions.", "The distance to the next band is the least at one k-point, among the states within 0.1 eV of the edge.", "Coordinates of k are in the reciprocal axes of the conventional cell.", "The remaining notes are on the crystal's structure and ground state.", "r²SCAN puts Cu's and Ag's filled d levels too high, so such a compound's gap is typically 0.8 to 1.5 eV too narrow, and can close."], "structure": {"cell": {"a": 8.801, "b": 5.48, "c": 7.385, "beta": 96.54}, "sites": [["Ag", "2a", 0, 0, 0], ["Ag", "4i", 0.3621, 0, 0.8425], ["Sc", "2c", 0, 0, 0.5], ["P", "4i", 0.3312, 0, 0.2879], ["O", "4i", 0.2209, 0, 0.4317], ["O", "4i", 0.2422, 0, 0.095], ["O", "8j", 0.0632, 0.2728, 0.6958]], "relaxed_in": "r²SCAN", "starting_structure": "a calculated one, made by putting other elements into a structure from the Materials Project or the Crystallography Open Database and relaxing it with the learned potential PET-OMat"}, "values": {"electron_mass_mₑ": 0.63, "electron_masses_by_direction_mₑ": {"at 5° from [10−1]": 0.51, "at 6° from [101]": 0.63, "along b": 0.83}, "electron_density_of_states_mass_mₑ": 0.63, "effective_density_of_conduction_states_at_300_K_per_cm3": 1.3e+19, "conduction_bottom_at": "Γ", "distance_to_the_next_conduction_band_eV": 2.24, "hole_mass_mₑ": 6.5, "hole_masses_by_direction_mₑ": {"normal to the ab plane": 2.8, "along b": 18, "along a": 22}, "hole_density_of_states_mass_mₑ": 13, "effective_density_of_valence_states_at_300_K_per_cm3": 1.2e+21, "valence_top_at": "zone-boundary point k = (0.5, 0.5, −0.5)", "distance_to_the_next_valence_band_eV": 0.38}, "ground_state": {"method": "r²SCAN", "program": "dft", "energy_above_hull_meV_per_atom": 17, "magnetic_order": "none"}, "run_times": {"this_property": ["r²SCAN single point with band energies, 5 runs (14 atoms, 63 k-points): from 8 s (bands at 88 k-points) to 27 s (bands at 320 k-points) on 16 vCPUs (AMD EPYC), summing to 75 s.", "BoltzTraP2, band interpolation and Boltzmann transport (14 atoms, 3 bands, 576 irreducible k-points): 7 s on 4 vCPUs (AMD EPYC).", "Together these used 20 vCPU-minutes."]}}